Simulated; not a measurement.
{"formula": "YHf2Co2", "space_group": "I4/mmm", "property": "Bader charges", "method": {"name": "r²SCAN, with Bader's analysis of the density", "program": "our DFT code", "known_error": "In our tests on over 100 crystals, our DFT code's and VASP's mean charges of an element differed by 0.01 e in the median, and by about 0.3 e at most, in perchlorates, where our DFT code's match a calculation with all the electrons."}, "notes": ["A Bader charge is not an oxidation state: in a salt it's usually smaller, and in an alloy it also counts how the atoms share the space.", "Our own script averages the atoms' charges, and gives any maximum of the density on a bond between two like atoms of a non-metal or metalloid to those atoms.", "Electrons between the atoms, as in an electride, count as an atom's unless the density has a maximum there.", "The values leave out spin–orbit coupling.", "The remaining notes are on the crystal's structure and ground state.", "r²SCAN puts the magnetic metals Cr, Fe and Co too low in energy beside many of their compounds, so one that has been made can seem unstable, most of all where that element is among its competing phases."], "structure": {"cell": {"a": 4.348, "c": 10.062}, "sites": [["Y", "2a", 0, 0, 0], ["Hf", "4d", 0, 0.5, 0.25], ["Co", "4e", 0, 0, 0.3909]], "relaxed_in": "r²SCAN", "starting_structure": "a calculated one from the Open Quantum Materials Database"}, "values": {"mean_charges_e": {"Y": 1.6, "Hf": 0.99, "Co": -1.79}, "mean_basin_volumes_Å3": {"Y": 16.5, "Hf": 17.0, "Co": 22.4}}, "ground_state": {"method": "r²SCAN", "program": "our DFT code", "energy_above_hull_meV_per_atom": 192, "magnetic_order": "none"}, "run_times": {"this_property": ["Our DFT code, r²SCAN single point with Bader charges (5 atoms, 972 k-points): 21 s on 4 vCPUs (AMD EPYC)."]}}